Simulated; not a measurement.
{"material": "amorphous Si₅₄K₃₀P₁₆ oxide", "nominal_atomic_percent": {"K": 11.41, "O": 61.98, "P": 6.08, "Si": 20.53}, "how_its_cells_were_made": "The learned potential PET-MAD-S 1.6 cooled 6 melts of about 101 atoms (starting temperature 3800 to 4400 K) at 83 to 96 K/ps, with its pressure corrected to DFT's, to 45% of their starting temperature, and then to 300 K in a few ps. VASP, in r²SCAN+rVV10 without spin, then relaxed each glass's atoms and volume at 0 K. Springs kept the hot anions from pairing. So fast a quench leaves more disorder than a real glass has, and the composition may really crystallise or unmix.", "cell": "Number 6 of 6. One cell's values scatter about the glass's.", "atoms_in_the_cell": {"K": 10, "O": 62, "P": 6, "Si": 21}, "structure": {"method": "A learned potential's quench, last relaxed in r²SCAN+rVV10 by our DFT code.", "cubic_cell_side_angstrom": 11.387, "positions_angstrom": {"K": [[8.74, 5.11, 1.16], [4.93, 4.89, 10.78], [10.58, 8.75, 11.23], [10.8, 7.58, 3.52], [3.36, 0.48, 3.61], [6.57, 3.45, 4.76], [4.91, 2.16, 8.16], [6.49, 6.6, 3.02], [7.8, 5.65, 7.64], [1.64, 0.96, 10.98]], "O": [[5.95, 9.16, 1.68], [9.85, 8.7, 6.7], [4.31, 2.49, 5.1], [10.6, 3.14, 3.93], [8.3, 7.6, 4.72], [0.05, 8.22, 8.54], [11.13, 11.09, 1.09], [3.64, 4.91, 8.4], [1.24, 5.14, 7.65], [2.53, 7.92, 7.74], [2.52, 3.04, 7.02], [9.78, 0.73, 7.64], [3.07, 4.94, 5.84], [10.28, 6.32, 7.31], [6.29, 3.99, 2.26], [1.85, 10.14, 8.95], [7.33, 8.22, 7.16], [8.02, 1.98, 1.98], [11.13, 4.97, 5.51], [6.81, 6.73, 0.18], [9.97, 0.54, 3.2], [7.49, 0.85, 4.2], [7.9, 1.43, 9.39], [8.1, 10.15, 5.57], [10.37, 4.52, 8.71], [3.86, 8.03, 0.49], [1.01, 0.83, 7.61], [7.97, 10.36, 8.57], [3.47, 11.33, 7.13], [8.01, 10.71, 2.06], [6.36, 11.08, 11.33], [0.25, 4.04, 11.08], [8.87, 3.99, 5.65], [2.24, 5.74, 0.36], [9.08, 3.4, 10.62], [3.81, 6.62, 3.16], [3.8, 8.99, 5.91], [8.02, 8.97, 0.14], [1.83, 2.99, 4.31], [11.13, 3.0, 6.95], [3.96, 10.75, 0.91], [7.26, 0.88, 6.86], [1.44, 9.93, 6.34], [5.4, 1.44, 1.63], [0.66, 1.67, 2.34], [6.69, 2.81, 11.31], [0.83, 10.78, 3.4], [6.87, 3.84, 8.96], [9.52, 5.33, 3.56], [3.68, 9.14, 2.91], [11.11, 2.11, 9.45], [1.84, 7.78, 2.0], [5.45, 9.9, 7.89], [0.96, 4.27, 2.18], [5.53, 10.91, 5.44], [8.74, 7.2, 9.92], [11.13, 6.38, 0.94], [0.66, 7.59, 6.17], [4.23, 1.31, 10.52], [6.49, 8.35, 9.67], [2.1, 7.99, 4.47], [1.73, 8.02, 10.49]], "P": [[9.92, 4.41, 4.66], [10.9, 7.68, 7.17], [11.37, 0.2, 2.49], [7.54, 7.67, 10.67], [2.66, 4.59, 7.35], [2.92, 7.78, 3.2]], "Si": [[6.84, 9.22, 8.34], [4.56, 10.23, 6.58], [10.56, 3.56, 9.98], [1.65, 8.51, 8.95], [7.62, 2.93, 9.99], [0.71, 5.15, 0.81], [8.25, 0.52, 8.13], [2.19, 8.47, 6.12], [7.09, 11.38, 5.5], [7.1, 10.04, 0.93], [2.37, 7.35, 0.46], [8.4, 0.69, 2.84], [11.07, 4.67, 7.19], [0.66, 3.07, 3.2], [6.56, 2.64, 1.53], [1.93, 10.94, 7.5], [11.07, 1.69, 7.86], [4.37, 9.28, 1.41], [4.98, 0.57, 0.28], [3.01, 3.28, 5.39], [8.35, 8.58, 5.91]]}}, "density": {"method": "The volume that VASP's r²SCAN+rVV10 gave after the learned potential's quench.", "known_error": "It was 4% from the measured density (root mean square) in 45 oxide glasses and dense films.", "g_per_cm3": 2.43}, "thermal_conductivity": {"method": "Calculated by the harmonic theory of Allen and Feldman, in r²SCAN+rVV10 without spin, by our plane-wave PAW DFT code. That relaxed the cell's atoms again at its volume, to 0.003 eV/Å, and found its force constants by perturbation theory, at 500 eV and Γ. They were interpolated to 4×4×4 wavevectors, with the long-ranged forces of the Born charges. A mode's diffusivity sums its couplings to the others by the heat flux, and we gave that sum's delta function a Gaussian's standard deviation of 1.4 meV, which is four spacings of the lower half of the modes. The modes have Bose–Einstein statistics, and the structure is frozen at every temperature. Anharmonicity, the long free paths of sound waves, any electrons' heat and a film's interfaces are left out.", "known_error": "It usually reads low, and it failed its check on films. For about 55 bulk oxide glasses at room temperature, it gave a median 0.8 of the measured value, and 0.65 to 1.1 for eight in ten. About a quarter of those were measured as diffusivities, which we multiplied by our own heat capacities. For 19 oxide and nitride films the median was 0.8 too, but that range was 0.5 to 1.6, and it predicted the changes between one laboratory's films no better than assuming none. In–Zn and In–Ga–Zn oxides read 0.45 to 0.75, and no oxide of Hf or Zr could be checked. Other temperatures are nearly unchecked, and the cold values can be much lower still, as Si₃N₄'s was at 100 K.", "cautions": ["Some of these results are doubtful; see the notes after them."], "at_300_k_w_per_m_k": 0.673, "along_x_y_and_z_at_300_k_w_per_m_k": [0.717, 0.569, 0.735], "by_temperature_w_per_m_k": {"100 K": 0.374, "150 K": 0.489, "200 K": 0.569, "250 K": 0.628, "300 K": 0.673, "400 K": 0.738, "500 K": 0.78, "600 K": 0.808}, "notes_on_the_results": {"cautions": ["In this cell, some interpolated modes away from Γ are imaginary, and are left out."]}}, "dielectric_response": {"method": "Perturbation theory in r²SCAN+rVV10 by our DFT code, on a shifted 2×2×2 mesh, with the ions' part from the harmonic modes at Γ. One soft mode can dominate that part in a cell.", "known_error": "These weren't themselves checked against measurements. In 356 oxide cells both constants were a median 2% above those of a method in VASP, whose static constant erred by about 25% against measured oxides. That one was 1.6 to 1.8 times too high for five of nine films with much La or Zr, and only 0.4 to 0.6 of the four highest measured constants, those of Nb₂O₅, SrTa₂O₆, LaLuO₃ and a bismuth borate.", "electronic_dielectric_constant": 2.25, "static_dielectric_constant": 5.49, "mean_born_charges_e": {"K": 1.19, "O": -1.57, "P": 3.22, "Si": 3.16}}, "run_times": ["r²SCAN+rVV10 relaxation, perturbation theory with a field and Allen–Feldman sums in our DFT code (99 atoms): 534 s on 16 vCPUs (AMD EPYC)."]}